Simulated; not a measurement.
{"formula": "Y2At3", "space_group": "C2/m", "property": "relaxed structure and formation energy", "method": {"name": "r²SCAN+rVV10", "program": "our DFT code", "known_error": "On crystals of molecules or chains in our tests, it missed measured formation enthalpies by 0.07 eV per atom and volumes by 3% on average."}, "notes": ["The values with spin–orbit coupling rest on a further run, with no atom moved. All the others leave it out. In our tests on six compounds, our DFT code and VASP differed by 0.01 eV per atom on average in the coupling's effect on the formation energy.", "The hull is built from a list of measured and predicted phases of these elements, in the same method. Most of those were relaxed by a learned potential and then loosely by DFT, which in a few left the potential's cell as it was.", "A label such as Y1 counts that element's sites, in the structure's order.", "Nearly all the compounds of At from which the hull is built are copies of like elements' compounds, so a missing competing phase is likelier than usual.", "Spin–orbit coupling, left out unless a result names it, is strong in At. In our r²SCAN tests it raised four astatides' formation energies by 0.2 eV per At atom, lowered KAtF₄'s by as much, and narrowed the astatides' gaps by up to 0.9 eV.", "Astatine has no stable isotope, so this crystal is radioactive."], "caution": "Some of these results are doubtful; see the notes after them.", "values": {"formation_energy_eV_per_atom": -1.077, "energy_above_hull_meV_per_atom": 18, "band_gap_eV": 0.6, "gap_is_direct": false, "least_direct_gap_eV": 0.76, "density_g_per_cm3": 6.51, "volume_Å3_per_atom": 41.23, "magnetic_order": "none", "formation_energy_with_spin_orbit_eV_per_atom": -0.954, "band_gap_with_spin_orbit_eV": 0.57, "least_direct_gap_with_spin_orbit_eV": 0.74, "dimensions_of_bonding": 1, "is_polar": false, "nearest_neighbours_Å": {"Y–At": 3.12}, "neighbours": {"Y1": "4 At (2 at 3.25 and 2 at 3.26 Å) and 5 Y (1 at 3.34, 2 at 3.69 and 2 at 3.70 Å)", "Y2": "4 At (1 at 3.12 and 3 at 3.13 Å) and 4 Y (2 at 3.69 and 2 at 3.70 Å)", "At1": "2 Y at 3.13 Å (83° apart)", "At2": "3 Y (1 at 3.13 and 2 at 3.26 Å)", "At3": "3 Y (1 at 3.12 and 2 at 3.25 Å)"}, "lowest_mixture_of_other_formulas": [{"formula": "YAt2", "space_group": "R3m", "share_of_atoms": 0.9, "formation_energy_eV_per_atom": -1.217, "structure_is_by_analogy": true}, {"formula": "Y", "share_of_atoms": 0.1}], "energy_above_that_mixture_meV_per_atom": 18}, "structure": {"cell": {"a": 19.246, "b": 4.13, "c": 11.072, "beta": 110.47}, "sites": [["Y", "4i", 0.0779, 0, 0.4661], ["Y", "4i", 0.4235, 0, 0.2574], ["At", "4i", 0.1448, 0, 0.9647], ["At", "4i", 0.2934, 0, 0.3653], ["At", "4i", 0.418, 0, 0.758]], "relaxed_in": "r²SCAN+rVV10", "before_relaxation": {"source": "a guess, made by putting other elements into another crystal's structure, with its cell estimated from like compounds, by learned potentials and a fit to DFT's volumes", "space_group": "C2/m", "cell": {"a": 19.814, "b": 4.157, "c": 12.132, "beta": 118.76}, "sites": [["Y", "4i", 0.0727, 0, 0.4783], ["Y", "4i", 0.4167, 0, 0.2763], ["At", "4i", 0.1501, 0, 0.9314], ["At", "4i", 0.2932, 0, 0.3489], ["At", "4i", 0.4317, 0, 0.7248]]}}, "notes_on_the_results": {"notes": ["DFT reaches this structure both by itself and after a learned potential has taken the relaxation's first steps. No distortion of lower symmetry was looked for, except any that an order of spins or orbitals brings, so the crystal may be unstable against one.", "With a gap as narrow as this crystal's, r²SCAN+rVV10 can put the wrong valley lowest, as it does in Ge.", "The crystal's relaxation moved far from the starting structure.", "The strongest bonds, judged by their lengths, form chains, and the shortest contact between those is At–At at 4.21 Å.", "The formation energy is relative to hcp Y (ferromagnetic in r²SCAN+rVV10, unlike the real metal; the moments lower that metal by about 40 meV per Y atom) and solid At₂ (a calculated form, as the solid has never been made).", "No moments survive from a start with parallel spins.", "The band gap is indirect, from a point near k = (0, 0.17, 0) to a point near k = (0, 0.44, 0.5). The least direct gap lies at a point near k = (0, 0.44, 0.5). Here k is in the reciprocal axes of the conventional cell.", "Spin–orbit coupling changes the gap by at most a third, and on average narrows the direct gaps by under a third of the least one, so the bands are taken not to be inverted by it.", "At its size, the gap in r²SCAN+rVV10 is typically 20 to 40% too narrow, by our tests, and can be under half the real one."]}, "run_times": {"relaxation_and_ground_state": ["The learned potential PET-MAD, first guess at the structure, which DFT may not use (10 atoms): 13 s on 4 vCPUs (Intel Xeon).", "Our DFT code, r²SCAN+rVV10 single point, 3 runs (10 atoms): from 52 s (36 k-points) to 2.8 min (24 k-points, spin-polarised) on 4 vCPUs (Intel Xeon), summing to 6.2 min.", "Our DFT code, r²SCAN+rVV10 single point, 2 runs (10 atoms, 120 k-points): 27 to 34 s each on 16 vCPUs (Intel Xeon).", "Our DFT code, r²SCAN+rVV10 relaxation, unconverged (10 atoms, 60 k-points, 30 steps): 4.5 min on 16 vCPUs (AMD EPYC).", "Our DFT code, r²SCAN+rVV10 relaxation, 4 runs (10 atoms): from 55 s (108 k-points, 2 steps) to 2.6 min (24 k-points, 15 steps) on 16 vCPUs (Intel Xeon), summing to 6.3 min.", "Our DFT code, r²SCAN+rVV10 single point with band energies, 3 runs (10 atoms, 60 k-points): from 13 s (bands at 45 k-points) to 43 s (bands at 116 k-points) on 16 vCPUs, summing to 74 s.", "Our DFT code, r²SCAN+rVV10+SOC single point with band energies, 2 runs (10 atoms, 36 k-points): 57 s (bands at 13 k-points) and 11 min (with a search for the band edges over many further k-points) on 16 vCPUs (AMD EPYC).", "Together these used 7.2 vCPU-hours."]}}